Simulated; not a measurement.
{"formula": "FeTaO4", "space_group": "Pbcn", "property": "phonon spectrum", "method": {"name": "harmonic phonons by finite displacements in r²SCAN+U", "program": "The DFT code for the forces and phonopy 4.13 for the interpolation, with our own scripts for the force constants and sums", "known_error": "In our tests of r²SCAN on magnetic insulators, mostly with a U, the highest optical frequency at Γ, without any longitudinal shift, was typically 1% from the measured one and at worst 35% (17 crystals), and the entropy, which lacks the spins' part, up to 22% too low (4)."}, "notes": ["The force constants are from frozen waves at 8 distinct wavevectors, on a superlattice that is at least 9 Å across.", "The LO–TO splitting is from Born charges and ε∞ found by perturbation theory with PBEsol+U, on the crystal as relaxed in PBEsol+U, with a U of 3.5 eV on Fe, so the longitudinal modes and the highest frequency are less sure than the rest.", "On a superlattice under 10 Å across the displacements may be off by 5% or more, since it has few of the long waves on which they rest.", "The sums over the modes are given whether or not the crystal survives to each temperature, and leave out anharmonicity, thermal expansion and the spins' part.", "An instability between the calculated wavevectors could be missed, as could a weak one to a uniform strain.", "The Debye temperature is that of a Debye spectrum with the same mean frequency, and can lie far from the usual one, which rests on the sound waves.", "The dispersion's lines are in the reciprocal axes of the conventional cell, and run from Γ up to the wave that doubles the primitive cell. A point with * is interpolated, which is least sure for the lowest branches, and can make a real mode imaginary. At ζ = 0 the longitudinal modes have their shift for that direction. On a superlattice under 10 Å across, a low mode with * can be off by half or more, as one was in our test of HfVGe.", "Wavevectors q are in the reciprocal axes of the conventional cell.", "The values leave out spin–orbit coupling.", "The remaining notes are on the crystal's structure and ground state.", "In our tests on oxides, the gap in r²SCAN with a U missed measured ones by 0.5 eV on average, and was about as often too wide as too narrow.", "r²SCAN+U can choose the wrong magnetic order, or give one to a crystal that really has none."], "values": {"has_imaginary_modes": false, "highest_frequency_cm-1": 873, "optical_frequencies_at_gamma_cm-1": [79, 87, 95, 108, 125, 125, 130, 149, 155, 157, 157, 192, 202, 208, 209, 212, 216, 226, 231, 240, 254, 254, 255, 269, 285, 287, 287, 288, 300, 305, 312, 312, 323, 326, 345, 351, 378, 380, 384, 412, 417, 420, 424, 427, 428, 430, 444, 459, 465, 481, 485, 490, 517, 523, 531, 556, 592, 609, 611, 624, 630, 630, 687, 694, 726, 736, 760, 863, 873], "frequencies_at_zone_boundary_cm-1": {"q = (0, 0, 1/2)": [52, 52, 59, 59, 107, 107, 123, 123, 127, 127, 152, 152, 156, 156, 171, 171, 199, 199, 215, 215, 233, 233, 254, 254, 260, 260, 282, 282, 295, 295, 302, 302, 309, 309, 327, 327, 327, 327, 382, 382, 404, 404, 418, 418, 420, 420, 428, 428, 443, 443, 478, 478, 483, 483, 500, 500, 534, 534, 601, 601, 616, 616, 651, 651, 662, 662, 732, 732, 760, 760, 869, 869], "q = (1/2, 1/2, 0)": [72, 72, 90, 90, 99, 99, 126, 126, 148, 148, 153, 153, 155, 155, 196, 196, 198, 198, 228, 228, 236, 236, 261, 261, 281, 281, 290, 290, 296, 296, 308, 308, 310, 310, 330, 330, 341, 341, 373, 373, 390, 390, 408, 408, 421, 421, 436, 436, 439, 439, 444, 444, 476, 476, 489, 489, 525, 525, 569, 569, 591, 591, 634, 634, 671, 671, 690, 690, 833, 833, 840, 840], "q = (0, 1/2, 0)": [85, 85, 90, 90, 108, 108, 124, 124, 150, 150, 154, 154, 191, 191, 202, 202, 210, 210, 210, 210, 247, 247, 258, 258, 263, 263, 273, 273, 288, 288, 301, 301, 305, 305, 313, 313, 361, 361, 371, 371, 392, 392, 397, 397, 427, 427, 447, 447, 456, 456, 468, 468, 468, 468, 496, 496, 550, 550, 576, 576, 592, 592, 656, 656, 659, 659, 718, 718, 826, 826, 834, 834], "q = (1/2, 1/2, 1/2)": [87, 87, 87, 87, 121, 121, 121, 121, 151, 151, 151, 151, 157, 157, 157, 157, 222, 222, 222, 222, 252, 252, 252, 252, 279, 279, 279, 279, 300, 300, 300, 300, 324, 324, 324, 324, 357, 357, 357, 357, 399, 399, 399, 399, 430, 430, 430, 430, 440, 440, 440, 440, 481, 481, 481, 481, 546, 546, 546, 546, 613, 613, 613, 613, 683, 683, 683, 683, 837, 837, 837, 837], "q = (0, 1/2, 1/2)": [91, 91, 91, 91, 109, 109, 109, 109, 155, 155, 155, 155, 202, 202, 202, 202, 207, 207, 207, 207, 252, 252, 252, 252, 274, 274, 274, 274, 290, 290, 290, 290, 306, 306, 306, 306, 366, 366, 366, 366, 394, 394, 394, 394, 433, 433, 433, 433, 461, 461, 461, 461, 487, 487, 487, 487, 555, 555, 555, 555, 623, 623, 623, 623, 697, 697, 697, 697, 830, 830, 830, 830], "q = (1/2, 0, 0)": [94, 94, 97, 97, 112, 112, 115, 115, 132, 132, 167, 167, 188, 188, 192, 192, 207, 207, 235, 235, 243, 243, 249, 249, 257, 257, 270, 270, 281, 281, 287, 287, 315, 315, 316, 316, 325, 325, 363, 363, 376, 376, 393, 393, 424, 424, 435, 435, 449, 449, 461, 461, 483, 483, 512, 512, 539, 539, 563, 563, 586, 586, 620, 620, 707, 707, 712, 712, 824, 824, 844, 844], "q = (1/2, 0, 1/2)": [95, 95, 95, 95, 114, 114, 114, 114, 151, 151, 151, 151, 190, 190, 190, 190, 221, 221, 221, 221, 245, 245, 245, 245, 260, 260, 260, 260, 284, 284, 284, 284, 314, 314, 314, 314, 344, 344, 344, 344, 387, 387, 387, 387, 428, 428, 428, 428, 459, 459, 459, 459, 498, 498, 498, 498, 547, 547, 547, 547, 606, 606, 606, 606, 710, 710, 710, 710, 834, 834, 834, 834]}, "dispersion_cm-1": {"(ζ, 0, 0)": {"ζ = 0": [0, 0, 0, 79, 90, 95, 108, 125, 125, 130, 149, 155, 157, 157, 192, 208, 209, 212, 216, 226, 231, 233, 254, 254, 255, 269, 285, 287, 287, 288, 300, 304, 312, 312, 323, 326, 331, 345, 351, 378, 380, 384, 412, 417, 420, 424, 428, 430, 444, 453, 459, 465, 485, 490, 491, 517, 523, 556, 583, 593, 609, 611, 630, 630, 687, 694, 726, 736, 760, 775, 863, 873], "ζ = 1/4*": [63, 64, 87, 98, 98, 105, 108, 114, 124, 128, 157, 161, 171, 175, 191, 194, 202, 213, 218, 234, 241, 241, 249, 251, 261, 264, 275, 280, 286, 288, 293, 297, 308, 308, 311, 319, 342, 343, 347, 359, 380, 387, 394, 405, 423, 426, 432, 441, 448, 448, 460, 464, 493, 496, 497, 503, 522, 553, 573, 582, 586, 601, 630, 631, 675, 704, 716, 742, 776, 806, 855, 866], "ζ = 1/2": [94, 94, 97, 97, 112, 112, 115, 115, 132, 132, 167, 167, 188, 188, 192, 192, 207, 207, 235, 235, 243, 243, 249, 249, 257, 257, 270, 270, 281, 281, 287, 287, 315, 315, 316, 316, 325, 325, 363, 363, 376, 376, 393, 393, 424, 424, 435, 435, 449, 449, 461, 461, 483, 483, 512, 512, 539, 539, 563, 563, 586, 586, 620, 620, 707, 707, 712, 712, 824, 824, 844, 844]}, "(0, ζ, 0)": {"ζ = 0": [0, 0, 0, 79, 87, 95, 108, 125, 125, 131, 149, 155, 157, 157, 192, 202, 208, 209, 212, 216, 226, 232, 240, 254, 254, 269, 283, 287, 287, 288, 300, 305, 312, 312, 323, 326, 345, 348, 351, 378, 380, 384, 417, 420, 424, 427, 428, 430, 444, 454, 459, 465, 481, 490, 517, 523, 531, 556, 558, 593, 609, 611, 624, 630, 687, 694, 712, 726, 760, 762, 863, 873], "ζ = 1/4*": [49, 49, 88, 93, 102, 106, 111, 113, 129, 131, 151, 166, 168, 184, 186, 198, 209, 213, 221, 225, 234, 240, 241, 248, 263, 269, 279, 282, 284, 289, 299, 302, 304, 308, 319, 339, 340, 348, 363, 375, 392, 393, 402, 414, 416, 419, 435, 444, 446, 457, 464, 469, 473, 481, 503, 510, 554, 554, 558, 580, 593, 619, 630, 633, 682, 685, 696, 744, 773, 787, 855, 866], "ζ = 1/2": [85, 85, 90, 90, 108, 108, 124, 124, 150, 150, 154, 154, 191, 191, 202, 202, 210, 210, 210, 210, 247, 247, 258, 258, 263, 263, 273, 273, 288, 288, 301, 301, 305, 305, 313, 313, 361, 361, 371, 371, 392, 392, 397, 397, 427, 427, 447, 447, 456, 456, 468, 468, 468, 468, 496, 496, 550, 550, 576, 576, 592, 592, 656, 656, 659, 659, 718, 718, 826, 826, 834, 834]}, "(0, 0, ζ)": {"ζ = 0": [0, 0, 0, 79, 87, 95, 111, 125, 130, 139, 149, 155, 157, 157, 192, 202, 209, 210, 212, 216, 226, 231, 240, 254, 255, 255, 285, 287, 287, 288, 300, 305, 312, 312, 313, 326, 327, 351, 378, 380, 384, 412, 417, 420, 424, 427, 428, 430, 444, 449, 459, 465, 481, 485, 490, 523, 531, 556, 593, 609, 611, 624, 630, 630, 658, 687, 726, 736, 744, 760, 863, 873], "ζ = 1/4*": [28, 31, 54, 75, 83, 99, 117, 128, 137, 141, 142, 145, 156, 160, 178, 194, 202, 204, 208, 223, 226, 233, 251, 254, 255, 257, 285, 285, 289, 293, 299, 307, 310, 311, 315, 326, 327, 342, 381, 384, 387, 414, 418, 419, 420, 422, 426, 437, 439, 445, 468, 473, 482, 483, 491, 521, 525, 549, 594, 607, 612, 622, 638, 641, 657, 680, 728, 734, 750, 762, 865, 872], "ζ = 1/2": [52, 52, 59, 59, 107, 107, 123, 123, 127, 127, 152, 152, 156, 156, 171, 171, 199, 199, 215, 215, 233, 233, 254, 254, 260, 260, 282, 282, 295, 295, 302, 302, 309, 309, 327, 327, 327, 327, 382, 382, 404, 404, 418, 418, 420, 420, 428, 428, 443, 443, 478, 478, 483, 483, 500, 500, 534, 534, 601, 601, 616, 616, 651, 651, 662, 662, 732, 732, 760, 760, 869, 869]}}, "density_of_states": {"bin_width_cm-1": 50, "percent_of_modes": [0, 5, 9, 8, 9, 13, 9, 7, 8, 8, 4, 4, 4, 3, 2, 1, 3, 1]}, "mean_frequency_cm-1": 372, "mean_frequency_by_element_cm-1": {"Fe": 232, "Ta": 177, "O": 455}, "debye_temperature_of_the_mean_frequency_K": 713, "widest_gap_cm-1": 0, "zero_point_energy_meV_per_atom": 69.1, "vibrational_free_energy_meV_per_atom": {"50 K": 69, "100 K": 68, "200 K": 60, "298 K": 44, "600 K": -38, "1000 K": -202}, "vibrational_entropy_J_per_K_mol_atoms": {"50 K": 1.0, "100 K": 4.0, "200 K": 11.5, "298 K": 18.3, "600 K": 33.1, "1000 K": 45.2}, "isochoric_heat_capacity_J_per_K_mol_atoms": {"50 K": 2.3, "100 K": 7.1, "200 K": 14.7, "298 K": 18.8, "600 K": 23.0, "1000 K": 24.2}, "isochoric_specific_heat_at_298_K_J_per_g_K": 0.375, "mean_on_site_force_constant_N_per_m": {"Fe": 211, "Ta": 505, "O": 227}, "rms_displacement_along_one_axis_at_298_K_Å": {"Fe": 0.07, "Ta": 0.056, "O": 0.072}, "rms_displacement_along_one_axis_at_0_K_Å": {"Fe": 0.04, "Ta": 0.027, "O": 0.053}, "rms_displacement_by_axis_at_298_K_Å": {"Fe": {"a": 0.074, "b": 0.072, "c": 0.063}, "Ta": {"a": 0.056, "b": 0.055, "c": 0.056}, "O": {"a": 0.074, "b": 0.073, "c": 0.07}}}, "structure": {"cell": {"a": 4.678, "b": 5.633, "c": 10.066}, "sites": [["Fe", "4a", 0, 0, 0], ["Ta", "4c", 0, 0.332, 0.25], ["O", "8d", 0.2126, 0.2712, 0.0856], ["O", "8d", 0.2276, 0.0381, 0.3293]], "relaxed_in": "r²SCAN+U (U = 2.5 eV on Fe)", "starting_structure": "a calculated one from the Alexandria database"}, "ground_state": {"method": "r²SCAN+U", "program": "dft", "energy_above_hull_meV_per_atom": 10, "magnetic_order": "antiferromagnetic"}, "notes_on_the_results": {"notes": ["The optical frequencies at Γ are without the shift of the longitudinal modes, which takes none above the highest.", "The zone's boundary is listed only where a wave doubles the cell. The softest mode there has 71% of its kinetic energy on Ta, 16% on O and 13% on Fe, and moves the atoms mostly along b. Ta moves furthest.", "The spectrum has no gap wider than 6 cm⁻¹.", "The forces are those of its calculated antiferromagnetic order at 0 K.", "The remaining notes are on the crystal's structure and ground state.", "The crystal lies 10 meV per atom above another structure of this formula, one from the Materials Project in space group P2/c."]}, "run_times": {"this_property": ["r²SCAN+U single point, 89 runs (spin-polarised): from 12 s (24 atoms, 64 k-points) to 2.6 min (48 atoms, 32 k-points) on 16 vCPUs, summing to 77 min.", "PBEsol+U single point (24 atoms, 40 k-points, spin-polarised): 38 s on 4 vCPUs (Intel Xeon).", "PBEsol+U single point (24 atoms, 150 k-points, spin-polarised): 25 s on 16 vCPUs (Intel Xeon).", "PBEsol+U relaxation (24 atoms, 40 k-points, spin-polarised, 5 steps): 19 s on 16 vCPUs (Intel Xeon).", "PBEsol+U single point with band energies, 2 runs (24 atoms, 150 k-points, spin-polarised): 27 s (bands at 104 k-points) and 29 s (bands at 21 k-points) on 16 vCPUs (Intel Xeon).", "PBEsol+U DFPT permittivity and Born charges with their ground state (24 atoms, 60 k-points, further k-points of its own for the field's response, spin-polarised): 1.8 min on 16 vCPUs (Intel Xeon).", "phonopy, phonon spectrum and thermal properties from given force constants (24 atoms): 5 s on 4 vCPUs (AMD EPYC).", "phonopy, phonon density of states from given force constants (24 atoms): 3 s on 4 vCPUs (AMD EPYC).", "phonopy, phonon dispersion from given force constants (24 atoms): 2 s on 4 vCPUs (AMD EPYC).", "Together these used 21 vCPU-hours."]}}